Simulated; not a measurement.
{"formula": "CeAmIn6", "space_group": "P4/mmm", "property": "orbital make-up of the electronic states", "method": {"name": "r²SCAN, with Löwdin's projections of the states", "program": "our DFT code", "known_error": "In our tests on 61 crystals, our DFT code and VASP agreed within 0.05 eV on a centre and 1 point on a share nine times in ten, but another choice of orbitals often changes a share by 10 to 60% of itself, and typically moves a centre by 0.1 eV, or by 0.3 for an early metal's d and 0.7 for a metal's p."}, "notes": ["Our DFT code projects the states on free atoms' orbitals, made orthogonal by Löwdin's method, and our own script averages over energy, so counts and shares are approximate.", "A shell's centre is the mean energy of the middle 80% of its filled states, over all its element's atoms, and its marks are the means around their 10% and 90% points. Its count includes its share of the bonds, so a formally empty shell has one too.", "Energies are from the Fermi level, and states are counted down to −12 eV, or −17 for Ce 5d, Am 6d, In 5s and In 5p. A shell may have gaps between its marks, so its centre is a mean and needn't be a level. Weight in a distant band can pull a mark far out, and the centre too.", "In reality the 5f states of Am are much changed by spin–orbit coupling and by correlation, which are left out, so their figures are only a rough guide.", "Densities of states are of both spins, and are converged to about 5%, except beside narrow peaks and in dips. Those at the Fermi level are averaged over about 0.1 eV, so beside a steep edge they take in its tail.", "The rest of the states lies in shells that aren't named, such as most elements' outer s, or in no orbital, as between the atoms. Most metals' empty p shells aren't projected on, so their neighbours' counts and shares take in part of that weight.", "The d shells of Ce and Am are wide enough to take in part of the neighbours' states, so their weight in the filled states and at the Fermi level can be too high.", "These states are calculated without spin–orbit coupling, which would split Ce 4f and In 5p.", "The remaining notes are on the crystal's structure and ground state.", "Nearly all the compounds of Am from which the hull is built are copies of like elements' compounds, so a missing competing phase is likelier than usual.", "r²SCAN leaves the 4f electron of trivalent Ce at the Fermi level, which can make an insulator a metal. A partly filled 4f shell has several states in r²SCAN, and a calculation can end in one that is up to 0.1 eV per atom above the lowest.", "A partly filled 5f shell has several states in r²SCAN, and a calculation can end in one that is up to 0.1 eV per atom above the lowest, with another gap and another ranking of the magnetic orders. In our tests, r²SCAN's volumes for metals with moments on americium ran from 4 to 15% too large. In our tests against measurement, r²SCAN bound trivalent americium too weakly, by about 0.8 eV for each Am atom, and tetravalent by 0.4. So it can make americium divalent where it really isn't.", "The ground state's moments on americium are the spins alone, without the orbital moments that spin–orbit coupling brings. In trivalent americium, the usual kind, the orbital moment cancels the spin, so americium may really have no moment.", "r²SCAN can give a metal moments that are too large, or that the real one lacks, and can choose the wrong order."], "structure": {"cell": {"a": 4.686, "c": 9.364}, "sites": [["Ce", "1a", 0, 0, 0], ["Am", "1b", 0, 0, 0.5], ["In", "1c", 0.5, 0.5, 0], ["In", "1d", 0.5, 0.5, 0.5], ["In", "4i", 0, 0.5, 0.2526]], "relaxed_in": "r²SCAN", "starting_structure": "a guess, made by putting other elements into another crystal's structure, with its cell estimated from like compounds, by learned potentials and a fit to DFT's volumes"}, "values": {"filled_shells": {"Ce 5d": {"electrons_per_atom": 2.6, "centre_eV": -2.09, "lower_mark_eV": -5.7, "upper_mark_eV": -0.4}, "Ce 4f": {"electrons_per_atom": 1.1, "centre_eV": -0.4, "lower_mark_eV": -1.1, "upper_mark_eV": -0.2}, "Am 6d": {"electrons_per_atom": 2.5, "centre_eV": -2.63, "lower_mark_eV": -6.5, "upper_mark_eV": -0.5}, "Am 5f": {"electrons_per_atom": 6.7, "centre_eV": -0.81, "lower_mark_eV": -1.1, "upper_mark_eV": -0.6}, "In 5s": {"electrons_per_atom": 1.1, "centre_eV": -5.23, "lower_mark_eV": -7.9, "upper_mark_eV": -2.4}, "In 5p": {"electrons_per_atom": 1.8, "centre_eV": -2.65, "lower_mark_eV": -6.8, "upper_mark_eV": -0.6}}, "states_at_the_fermi_level_per_eV_per_atom": 0.51, "mean_states_per_eV_per_atom_in_ranges_from_the_fermi_level": {"−1.5 to 0 eV": 1.2, "−0.3 to 0 eV": 0.55, "0 to 0.3 eV": 0.6, "0 to 1.5 eV": 1.08}, "shares_at_the_fermi_level_percent": {"In 5p": 37, "Ce 4f": 17, "Ce 5d": 13, "Am 6d": 12, "Am 5f": 10, "In 5s": 9, "the rest": 2}, "states_at_the_fermi_level_per_eV_per_atom_of_its_element": {"Ce 5d": 0.54, "Ce 4f": 0.68, "Am 6d": 0.5, "Am 5f": 0.4, "In 5s": 0.064, "In 5p": 0.25}}, "ground_state": {"method": "r²SCAN", "program": "our DFT code", "energy_above_hull_meV_per_atom": 0, "magnetic_order": "antiferromagnetic", "kind_of_order_is_decided_in_this_method": false}, "notes_on_the_results": {"notes": ["Within 1.5 eV of the Fermi level the density of states, per eV and atom and averaged over about 0.1 eV, is highest (3.05) at −0.80 eV. It stays above half of that from −0.97 to −0.68 eV. Within 1.5 eV of the Fermi level it is lowest (0.49) at −0.05 eV.", "The remaining notes are on the crystal's structure and ground state.", "Spin–orbit coupling, which is left out, splits the 5f bands of americium, and DFT can miss strong correlation in them, so the real states at the Fermi level may be quite different."]}, "run_times": {"this_property": ["Our DFT code, r²SCAN single point with density of states (16 atoms, 243 k-points, 15×15×15 k-mesh for the density of states, spin-polarised): 11 min on 16 vCPUs (Intel Xeon)."]}}